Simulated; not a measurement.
{"formula": "Pb2ZrTiO6", "space_group": "Cm", "property": "surface energy and band edges", "of": {"face": "(1 1 0)", "terminations": ["half a plane of O, with O at 0.09 Å and 2 Pb at 0.40 Å beneath it as cut", "half a plane of O, with Ti at 1.81 Å beneath it as cut"]}, "method": {"name": "r²SCAN on a slab", "program": "dft"}, "notes": ["The cut leaves half of one plane on each side, and a face that ends in a whole plane can have very different values.", "The slab's two sides differ, so its energy and stress are their means, and any pair of numbers is in the order of the terminations.", "The slab is bare and stoichiometric. A learned potential (PET-OMat) chose its cut.", "The values leave out spin–orbit coupling.", "The remaining notes are on the crystal's structure and ground state.", "In a wide-gap oxide of Ti, V, Nb, Ta, Mo or W, the gap in r²SCAN is typically 0 to 15% below the measured edge of absorption, by our tests.", "With spin–orbit coupling a gap in r²SCAN is usually too narrow, so it needn't be nearer the real one than the gap without."], "caution": "Some of these results are doubtful; see the notes after them.", "values": {"mean_surface_energy_J_per_m2": null, "ionisation_energy_eV": null, "electron_affinity_eV": null}, "structure": {"cell": {"a": 5.962, "b": 5.804, "c": 7.983, "beta": 90.44}, "sites": [["Pb", "2a", 0, 0, 0], ["Pb", "2a", 0.001, 0, 0.5207], ["Zr", "2a", 0.4454, 0, 0.2727], ["Ti", "2a", 0.4693, 0, 0.7731], ["O", "2a", 0.3984, 0, 0.0136], ["O", "2a", 0.4001, 0, 0.5399], ["O", "4b", 0.1559, 0.2506, 0.7797], ["O", "4b", 0.1641, 0.2363, 0.2844]], "relaxed_in": "r²SCAN", "starting_structure": "a calculated one from the Alexandria database", "slab": {"atoms": 100, "thickness_A": 20.8, "surface_cell": {"a": 7.98, "b": 8.32, "gamma": 89.7}}}, "ground_state": {"method": "r²SCAN", "program": "dft", "energy_above_hull_meV_per_atom": 29, "magnetic_order": "none"}, "notes_on_the_results": {"notes": ["Those differ slightly, which adds to the error of any difference between the runs, and can by itself fail a check.", "As cut, the slab has an electric field inside, from a polar cut or from charge that passes between its sides, and it wasn't relaxed. Another termination of this face needn't have one. Such a field tilts a slab's levels, and makes its energy depend on its thickness. So its figures are unreliable, and none is given as a value.", "The cut breaks 3.0 Pb–O (2.47 to 2.69 Å), 3.0 Ti–O (1.83 to 2.37 Å) and 3.0 Zr–O (2.01 Å) bonds per nm², besides 6.0 Pb–O (2.97 Å) contacts, for the two new faces together.", "The remaining notes are on the crystal's structure and ground state.", "Another structure of this formula, one from the Materials Project in space group P4mm, lies 8 meV per atom below the crystal."], "on_the_method": {"known_error": "None applies, since it gives no value."}}, "run_times": {"this_property": ["The learned potential PET-OMat, first guess at the structure, which DFT may not use (10 atoms): 7 s on 4 vCPUs (AMD EPYC).", "The learned potential PET-OMat, screening and relaxations of candidate slabs, 6 runs (at most 128 atoms): from 38 s (1 face) to 7.7 min (12 faces) on 16 vCPUs, summing to 15 min.", "r²SCAN single point (30 atoms, 25 k-points, cell with vacuum): 93 s on 4 vCPUs (AMD EPYC).", "r²SCAN single point (30 atoms, 169 k-points, cell with vacuum): 2.8 min on 16 vCPUs (AMD EPYC).", "r²SCAN single point, 8 runs: from 12 s (10 atoms, 100 k-points) to 36 s (40 atoms, 6 k-points, cell with vacuum) on 4 vCPUs (AMD EPYC), summing to 3.1 min.", "r²SCAN single point, 24 runs: from 9 s (20 atoms, 63 k-points) to 6.8 min (100 atoms, 49 k-points, cell with vacuum) on 16 vCPUs (AMD EPYC), summing to 38 min.", "r²SCAN relaxation in a fixed cell, 4 runs (9 k-points, cell with vacuum): from 29 s (40 atoms, 8 steps) to 59 s (60 atoms, 10 steps) on 16 vCPUs (AMD EPYC), summing to 2.7 min.", "r²SCAN single point with band energies, 2 runs (60 atoms, 12 k-points, bands at 29 k-points, cell with vacuum): 64 to 77 s each on 16 vCPUs (AMD EPYC).", "r²SCAN single point with band energies, 2 runs (10 atoms, bands at 1 k-point): 6 s (48 k-points) and 10 s (50 k-points) on 4 vCPUs (AMD EPYC).", "HSE06 single point with band energies (10 atoms, 48 k-points, bands at 1 k-point): 15 s on 16 vCPUs (AMD EPYC).", "HSE06 single point, 2 runs (40 atoms, 6 k-points, cell with vacuum): 38 to 47 s each on 16 vCPUs (AMD EPYC).", "Together these used 17 vCPU-hours.", "These runs were for 11 cuts of its faces together."]}}